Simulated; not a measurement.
{"formula": "NaHSO4·H2O", "space_group": "Cc", "property": "lattice thermal conductivity", "of": {"temperature_K": 600}, "method": {"name": "the phonons' Boltzmann equation with three-phonon, four-phonon and isotope scattering, and wave-like tunnelling between branches, on forces from r²SCAN", "program": "The DFT code, phono3py 4.13 and FourPhonon 1.3, with our own scripts for the force constants", "known_error": "In our tests near 300 K, some in PBEsol, crystals that were too anharmonic for this method or had imaginary modes came out at 0.3 to 4 times the measured value."}, "notes": ["An element's sites are numbered in the order in which the structure lists them.", "Wavevectors q are in the reciprocal axes of the conventional cell.", "The remaining notes are on the crystal's structure and ground state.", "The gap in r²SCAN is typically 20 to 30% too narrow, by our tests."], "caution": "Some of these results are doubtful; see the notes after them.", "structure": {"cell": {"a": 7.78, "b": 7.724, "c": 7.972, "beta": 117.27}, "sites": [["Na", "4a", 0, 0.0269, 0], ["H", "4a", 0.0531, 0.2599, 0.2955], ["H", "4a", 0.342, 0.3016, 0.7125], ["H", "4a", 0.3827, 0.0402, 0.4963], ["S", "4a", 0.0174, 0.3818, 0.7487], ["O", "4a", 0.0895, 0.2417, 0.6767], ["O", "4a", 0.1592, 0.4815, 0.3383], ["O", "4a", 0.3399, 0.0321, 0.0749], ["O", "4a", 0.4291, 0.1797, 0.3651], ["O", "4a", 0.4729, 0.3433, 0.7513]], "relaxed_in": "r²SCAN", "starting_structure": "a measured one from the Crystallography Open Database"}, "values": {"conductivity_W_per_m_K": null}, "ground_state": {"method": "r²SCAN", "program": "dft", "energy_above_hull_meV_per_atom": 0, "magnetic_order": "none"}, "notes_on_the_results": {"notes": ["The conductivity isn't settled, since the calculation gives its phonons a mean width of 39.9% of their frequencies, counting none as over 100%, which is too wide for the method, whose limit is 8%. That width may be the method's error, since the crystal has stiff bonds, with phonons up to 3626 cm⁻¹, and where such bonds swing, as in a molecular ion, this method can overstate four-phonon scattering. Without four-phonon scattering, whose calculated rates are unsure once they are so high, the mean width would be 5.4%. The fitted force constants give no imaginary phonon.", "The solution itself came to 1.98 W/(m K), as a mean over directions. That and the figures below may be far off, and count as no values. In our tests, crystals that were too anharmonic mostly came out at 0.4 to 0.9 times their measured conductivities, but CuI at 4 times. The force constants were fitted to the forces in 142 randomly displaced supercells, with Born charges found by perturbation theory with r²SCAN.", "By direction, the solution came to 2.49 W/(m K) along a, 2.01 along b and 1.52 along c, and its principal values are 1.42, 2.01 and 2.52. The lowest lies 10° from the normal to a and b.", "The heat capacity is 2.93 MJ/(m³ K). In displacements as large as classical thermal motion's, the cubic forces are 23% of the harmonic ones. The strongest bonds set that figure, which says little of a loosely held atom. Over all the modes, most of which carry little heat, the phonons' widths are on average 39.9% of their frequencies, and would be 5.4% without four-phonon scattering. Four-phonon collisions make 48% of the scattering of those that carry the heat.", "Half of the heat is carried by phonons below 42 cm⁻¹, and nine tenths below 127, in a spectrum that reaches 3626 and whose widest gap runs from 1675 to 2997. Half is carried by free paths of over 3.1 nm, in modes that hold 0.37% of the heat capacity. Half is carried by phonons that are faster than 2.4 km/s, and half by those that live longer than 1.2 ps. These medians follow whichever modes still carry the heat, so more scattering can raise them.", "By frequency, in steps of 25 cm⁻¹ from zero, the shares of the heat are 20, 47, 19, 3, 1, 2, 1, 1 and 1%, with 5% above 225. By branch, counted from the lowest at each wavevector, the first 6 carry 34, 27, 23, 2, 1 and 0%, and the other 54 together 12%.", "These are the 8 modes with the largest shares of the heat on this mesh of 250 wavevectors, each with its number of equivalent wavevectors, its frequency, speed and lifetime, and their joint share: branch 1 at q = (0, 1/5, 0), ×2, 22 cm⁻¹, 2.4 km/s, 5.9 ps, 4.6%; branch 3 at q = (0, 1/5, 0), ×2, 43 cm⁻¹, 4.7 km/s, 1.5 ps, 4.5%; branch 3 at q = (0, 0, 1/5), ×2, 41 cm⁻¹, 4.3 km/s, 1.8 ps, 4.4%; branch 3 at q = (1/5, 0, −1/5), ×2, 43 cm⁻¹, 4.0 km/s, 2.0 ps, 4.3%; branch 1 at q = (1/5, 0, 0), ×2, 16 cm⁻¹, 1.9 km/s, 8.3 ps, 4.2%; branch 2 at q = (0, 1/5, 0), ×2, 24 cm⁻¹, 2.7 km/s, 3.7 ps, 3.5%; branch 1 at q = (1/5, 1/5, 0), ×4, 29 cm⁻¹, 2.5 km/s, 2.3 ps, 3.3%; branch 3 at q = (1/5, 0, 0), ×2, 49 cm⁻¹, 4.8 km/s, 1.0 ps, 3.2%. The modes nearest Γ also stand for the longer waves that the mesh misses, so their shares, and those of the lowest frequencies, depend on the mesh. The four-phonon rates are sampled at random, so the lifetime and share of a mode that is scattered mostly that way can be far off.", "It would be 18% higher without four-phonon scattering, the same with one isotope of each element, and the same by relaxation times. Tunnelling between modes gives 89% of it, or 1.8 W/(m K), which is left out of the shares of the heat above. Our own correction for the longest sound waves, which phono3py's mesh samples poorly, gives 2% of the conductivity. In grains of 100 nm, whose walls scatter every phonon, it is 1.97 W/(m K), or 99% as much. That includes 1.8 W/(m K) of tunnelling, which was calculated again with the walls' scattering added to the modes' widths. Of the heat in those grains, tunnelling aside, half is carried below 43 cm⁻¹ and nine tenths below 135, and the lowest three branches carry 84%. With tunnelling, the conductivity within such a grain is 2.48 W/(m K) along a, 1.99 along b and 1.51 along c. Tunnelling isn't calculated again for the mean values without four-phonon scattering and with one isotope of each element, but is held at 1.8 W/(m K).", "By the fitted force constants, the lowest optical mode at Γ is 62 cm⁻¹, with 78% of its kinetic energy on O (36% on O4 and 29% on O2) and 17% on S; and the lowest mode of the waves that double the cell, at q = (0, 0, 1/2), is 50 cm⁻¹, with 64% of its kinetic energy on O (19% on O4 and 14% on O2), 21% on S and 13% on Na. A mode can be low because its atoms are heavy, so these shares needn't show which atom is held most loosely.", "At 600 K its phonons are strongly damped. Heat then also shifts their frequencies, which is left out, and can change the value by a third or more. The widths and the four-phonon share may be too high, and the conductivity too low, since the crystal has stiff bonds, with phonons up to 3626 cm⁻¹, and where such bonds swing, as in a molecular ion, this method can overstate four-phonon scattering. Hydrogen's zero-point motion is large, and its effect on the force constants is left out. In our test, r²SCAN gave LiH 1.5 times its measured conductivity, and NaH 3 times a pressed pellet's.", "A separate calculation of its harmonic spectrum, by frozen waves, found no imaginary mode at its own wavevectors."]}, "run_times": {"this_property": ["Drawing of randomly displaced supercells: 5 s on 4 vCPUs (AMD EPYC).", "r²SCAN single point, 128 runs: from 5 s (100 atoms, 6 k-points) to 16 s (100 atoms, 2×2×2 k-mesh) on 16 vCPUs (AMD EPYC), summing to 20 min.", "r²SCAN single point, 18 runs (60 atoms): from 9 s (4 k-points) to 17 s (6 k-points) on 4 vCPUs (AMD EPYC), summing to 3.8 min.", "r²SCAN DFPT permittivity and Born charges with their ground state (20 atoms, 45 k-points, further k-points of its own for the field's response): 15 s on 16 vCPUs (AMD EPYC).", "phono3py and FourPhonon, phonon Boltzmann transport with three-phonon scattering and randomly sampled four-phonon processes, after a fit of force constants to given forces (20 atoms, 250 three-phonon q-points): 12 min on 16 vCPUs (AMD EPYC).", "Together these used 8.8 vCPU-hours."]}}